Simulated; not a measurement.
{"formula": "NaICl6", "space_group": "C2/c", "property": "electric field gradients and quadrupole couplings", "method": {"name": "r²SCAN+rVV10", "program": "dft", "known_error": "In our tests on 74 crystals, 83 quadrupole couplings of various elements lay typically 10% from the measured ones, and within 25% four times in five, though small ones can be far off."}, "notes": ["The gradients are for atoms at rest. Vzz is the tensor's principal value of largest size. A coupling is the size of eQVzz/h, for the isotope's tabulated quadrupole moment Q (Stone, IAEA, INDC(NDS)-0833, 2021). A site's number counts its element's sites in the structure's order.", "Spin–orbit coupling is left out, which can move the gradients at and beside I. In our tests it moved some heavy elements' by next to nothing, and Bi's in Bi₂Se₃ by over half.", "The remaining notes are on the crystal's structure and ground state.", "The gap of a halide in r²SCAN+rVV10 is typically 25 to 35% too narrow, by our tests.", "With spin–orbit coupling a gap in r²SCAN+rVV10 is usually too narrow, so it needn't be nearer the real one than the gap without."], "caution": "Some of these results are doubtful; see the notes after them.", "structure": {"cell": {"a": 9.714, "b": 7.886, "c": 11.527, "beta": 99.25}, "sites": [["Na", "4e", 0, 0.533, 0.25], ["I", "4c", 0.25, 0.25, 0], ["Cl", "8f", 0.0166, 0.1638, 0.8977], ["Cl", "8f", 0.1691, 0.2426, 0.1967], ["Cl", "8f", 0.177, 0.4486, 0.4706]], "relaxed_in": "r²SCAN+rVV10", "starting_structure": "a calculated one from the Alexandria database"}, "values": {"sites": {"Na": {"Vzz_1e21_V_per_m2": 0.59, "asymmetry": 0.04, "isotope": "23Na", "quadrupole_coupling_size_MHz": 1.49, "highest_NQR_line_MHz": 0.745}, "I": {"Vzz_1e21_V_per_m2": -2.37, "asymmetry": 0.97, "isotope": "127I", "quadrupole_coupling_size_MHz": 39.5, "highest_NQR_line_MHz": 10.5}, "Cl1": {"Vzz_1e21_V_per_m2": 24.5, "asymmetry": 0.11, "Vzz_axis": "towards a neighbouring I", "isotope": "35Cl", "quadrupole_coupling_size_MHz": 48.5, "highest_NQR_line_MHz": 24.3}, "Cl2": {"Vzz_1e21_V_per_m2": 24.3, "asymmetry": 0.16, "Vzz_axis": "towards a neighbouring I", "isotope": "35Cl", "quadrupole_coupling_size_MHz": 48.1, "highest_NQR_line_MHz": 24.1}, "Cl3": {"Vzz_1e21_V_per_m2": 24.2, "asymmetry": 0.14, "Vzz_axis": "towards a neighbouring I", "isotope": "35Cl", "quadrupole_coupling_size_MHz": 47.8, "highest_NQR_line_MHz": 24.0}}}, "ground_state": {"method": "r²SCAN+rVV10", "program": "dft", "energy_above_hull_meV_per_atom": 30, "magnetic_order": "none"}, "notes_on_the_results": {"notes": ["By Löwdin's projections, Cl1's p orbital along the axis of Vzz holds 1.50 electrons, and the two across it 1.94 each on average; Cl2's p orbital along the axis of Vzz holds 1.51 electrons, and the two across it 1.95 each on average; Cl3's p orbital along the axis of Vzz holds 1.50 electrons, and the two across it 1.94 each on average. These counts move charge from anions to cations, so they compare only between sites with like neighbours, and to about 0.03 electron. In our tests such counts followed large changes of a gradient, but not always those of about 10%.", "Where the asymmetry is near 1, Vzz's sign and axis say little.", "The remaining notes are on the crystal's structure and ground state.", "The crystal's relaxation moved far from the starting structure."]}, "run_times": {"this_property": ["r²SCAN+rVV10 single point with electric field gradients (16 atoms, 96 k-points): 20 s on 16 vCPUs (Intel Xeon).", "r²SCAN+rVV10 single point (16 atoms, 96 k-points): 16 s on 16 vCPUs (Intel Xeon).", "Together these used 9.6 vCPU-minutes."]}}